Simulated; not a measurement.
{"formula": "CsCaNpCl6", "space_group": "P-31c", "property": "band gap", "method": {"name": "HSE06, without phonons or spin–orbit coupling", "program": "dft", "known_error": "We have no test on such magnets, and in our tests on four magnetic dioxides of actinides HSE06 missed the measured gap by 0.3 eV on average."}, "notes": ["The least direct gap is taken within one spin.", "Spin–orbit coupling, which is left out, splits a partly filled f shell, and may change this gap markedly.", "The remaining notes are on the crystal's structure and ground state.", "A partly filled 5f shell has several states in r²SCAN, and a calculation can end in one that is up to 0.1 eV per atom above the lowest, with another gap and another ranking of the magnetic orders.", "The ground state's moments on neptunium are the spins alone, without the orbital moments that spin–orbit coupling brings. The real moments on neptunium, and their order, may be quite different, or they may vanish.", "r²SCAN puts the filled 5f levels of neptunium too high and the empty ones too low, so the real gap may be much wider than r²SCAN's, as it was by 1.5 to 2 eV in our tests of three dioxides.", "r²SCAN+rVV10 can choose the wrong magnetic order, or give one to a crystal that really has none."], "caution": "The crystal's structure or ground state is in some doubt; see the notes after the results.", "values": {"band_gap_eV": 3.93, "gap_type": "indirect, but nearly direct", "valence_top_at": "Γ", "conduction_bottom_at": "M", "least_direct_gap_eV": 3.95, "least_direct_gap_at": "M", "band_gap_with_spin_orbit_eV": null}, "structure": {"cell": {"a": 7.265, "c": 14.219}, "sites": [["Cs", "2b", 0, 0, 0], ["Ca", "2c", "1/3", "2/3", 0.25], ["Np", "2d", "2/3", "1/3", 0.25], ["Cl", "12i", -0.0027, 0.381, 0.6416]], "relaxed_in": "r²SCAN+rVV10", "starting_structure": "a calculated one from the Alexandria database"}, "ground_state": {"method": "r²SCAN+rVV10", "program": "dft", "energy_above_hull_meV_per_atom": 88, "band_gap_eV": 1.99, "band_gap_with_spin_orbit_eV": 0.42, "magnetic_order": "ferromagnetic", "kind_of_order_is_decided_in_this_method": false}, "notes_on_the_results": {"notes": ["Both edges belong to the majority spin.", "HSE06 with spin–orbit coupling isn't set up here for magnets. The change that the coupling makes in r²SCAN+rVV10 would leave a gap of 2.35 eV, but what it does to this partly filled shell there needn't hold in HSE06.", "The remaining notes are on the crystal's structure and ground state.", "The magnetic order is undecided, since the lowest states are too close to rank with confidence. The spins lie 7.3 Å or more apart and hardly couple, so they would be paramagnetic at all but the lowest temperatures."]}, "run_times": {"this_property": ["HSE06 single point with band energies (18 atoms, 12 k-points, bands at 2 k-points, spin-polarised): 5.7 min on 16 vCPUs (Intel Xeon).", "HSE06 single point with band energies (18 atoms, 12 k-points, bands at 2 k-points, spin-polarised): 3.2 min on 32 vCPUs (Intel Xeon).", "PBEsol+U single point, 2 runs (18 atoms, 4 k-points, spin-polarised): 10 s to 2.0 min each on 4 vCPUs (Intel Xeon).", "PBEsol+U search for the lowest filling of the orbitals (18 atoms, 4 k-points, spin-polarised, light settings): 82 s on 4 vCPUs (Intel Xeon).", "Together these used 3.5 vCPU-hours."]}}